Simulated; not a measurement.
{"formula": "VPO4·H2O", "space_group": "C2/c", "property": "magnetocrystalline anisotropy and orbital moments", "method": {"name": "r²SCAN with spin–orbit coupling, in the projected form, by second variation, without the spins' canting", "program": "dft", "known_error": "Our tests hardly cover such a crystal, and so don't give its error. r²SCAN has no unique form for spins that can tilt. On 60 random magnets with small cells, in the DFT code but with older PAW data and coarser k-meshes, the spin–orbit part in its multicollinear form, which we trust less, differed from the projected form's by a median of 21%, and had the other sign for 6."}, "notes": ["The anisotropy is for 0 K, and includes the dipolar energy. We haven't tested the orbital moments against measurements.", "The remaining notes are on the crystal's structure and ground state.", "In our tests on oxides, the gap in r²SCAN with a U missed measured ones by 0.5 eV on average, and was about as often too wide as too narrow.", "r²SCAN+U can choose the wrong magnetic order, or give one to a crystal that really has none."], "caution": "Some of these results are doubtful; see the notes after them.", "values": {"anisotropy_constant_MJ_per_m3": 0.062, "anisotropy_energy_meV_per_magnetic_atom": 0.034, "easy_axis": "[1 0 −0.57]", "hard_axis": "[0.92 0 1]", "direction_is_clear_of_the_known_error": false, "spin_magnetisation_T": 0.27, "orbital_moments_μB": {"spins along [1 0 −0.57]": {"V": -0.037}, "spins along b": {"V": -0.03}}}, "structure": {"cell": {"a": 6.667, "b": 7.869, "c": 7.363, "beta": 114.89}, "sites": [["V", "4c", 0.25, 0.25, 0], ["H", "8f", 0.0898, 0.0429, 0.7012], ["P", "4e", 0, 0.42, 0.25], ["O", "4e", 0, 0.8825, 0.25], ["O", "8f", 0.027, 0.3088, 0.0916], ["O", "8f", 0.2083, 0.4676, 0.8495]], "relaxed_in": "r²SCAN+U (U = 1 eV on V)", "starting_structure": "a guess, made by putting other elements into another crystal's structure, and relaxing or resizing it with learned potentials"}, "ground_state": {"method": "r²SCAN+U", "program": "dft", "energy_above_hull_meV_per_atom": 0, "magnetic_order": "ferromagnetic"}, "notes_on_the_results": {"notes": ["These values may be far off, even in sign, since it is an insulator whose V has 2 of one spin's d orbitals, and none of the other's, over 80% full.", "Spin–orbit coupling is added to the collinear state by second variation. In r²SCAN the spin moments within atomic spheres are V 1.51 μB. This calculation leaves out the U, so its moments and gap differ from the ground state's. Without spin–orbit coupling, and on a rough k-mesh, the gap is about 1.2 eV.", "The easiest direction comes out as [1 0 −0.57]. Spins along b cost 0.0337 meV per magnetic atom more, and along [0.92 0 1], the hardest, 0.1225. The barrier between the first two is K = 0.062 MJ/m³. K is less than semilocal functionals usually miss by in an insulator, so which direction is easier isn't settled.", "In meV per magnetic atom, the energy along b less that along [1 0 −0.57] is made of +0.0342 from spin–orbit coupling in second variation and −0.0005 from the dipolar fields between the atoms (without a sample's shape). Half the change in each element's spin–orbit energy is V +0.0323, H +0.0000, P −0.0001, O +0.0021. That splits what two elements cause together equally between them, and would add up to the first part if second order were exact.", "Orbital moments are means over a site's atoms, projected on orthogonalised (Löwdin) atomic orbitals, in second variation, and positive where parallel to the atom's spin.", "The anisotropy field 2|K|/M would be 0.58 T and the hardness 1.05, but no field, magnetic hardness or energy product is given as a value, since K's sign isn't settled.", "The dipolar part is summed over the spin density of the run without spin–orbit coupling. It leaves out each atom's field on itself, taking an atom to be all the points that lie nearest to it. With touching spheres as the atoms, it would be −0.0020 meV per magnetic atom, in place of −0.0005.", "In its projected form, r²SCAN sees the spin density only along the direction that is being tested, so a tilt of the spins away from that direction has no exchange field. Symmetry lets the spins cant when they lie along some of these directions. The projected form leaves out the energy of that canting, which can exceed the whole anisotropy, and reverse its sign. Second variation in the multicollinear form, which includes canting but can also give an ion a false anisotropy, above all one of spin ½, would make the whole energy along b less that along [1 0 −0.57] −0.0047 meV per magnetic atom, in place of +0.0337, and [1 0 0.73] the easiest direction.", "The finest k-mesh has 504 points, with a smearing of 0.05 eV. The directions are compared by their free energies at that smearing. The PAW data and the cutoff, of 594 eV, are the defaults of the DFT code."]}, "run_times": {"this_property": ["r²SCAN single point (18 atoms, 63 k-points, spin-polarised): 36 s on 4 vCPUs (Intel Xeon).", "NumPy and SciPy, dipolar sum over the spin density: 24 s on 4 vCPUs (Intel Xeon).", "r²SCAN single point with force-theorem magnetic anisotropy, continued from the converged state, 2 runs (18 atoms, 63 k-points, 504-point k-mesh for the non-self-consistent bands, spin-polarised): 4.2 to 4.9 min each on 4 vCPUs (Intel Xeon).", "Together these used 40 vCPU-minutes."]}}